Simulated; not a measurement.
{"formula": "CrRh4IrGa2", "space_group": "P4/mmm", "property": "magnetic ground state among collinear orders", "method": {"name": "r²SCAN", "program": "dft", "known_error": "On metals of V to Ni other than oxides and halides in our tests, it told rightly whether a magnet has a net moment or is an antiferromagnet in 82 of 96, made strong magnets' net moments 14% too large on average, and gave moments to 13 of 22 that have no magnetic order. Its competing phases and elements may have used any of our builds. Put on one zero, their energies agreed within 0.13 meV per atom in nine of ten, but about one magnetic run in fifty ended in another state."}, "notes": ["The moments are spins alone, and a site's is that within a sphere whose radius is about 0.4 of its atom's shortest bond.", "A label such as Ga2 counts that element's sites, in the structure's order.", "The values with spin–orbit coupling rest on a further run, with no atom moved and the spins started along c. All the others leave it out.", "r²SCAN puts the magnetic metals Cr, Fe and Co too low in energy beside many of their compounds, so one that has been made can seem unstable, most of all where that element is among its competing phases.", "Plain r²SCAN's moments in the antiferromagnetic metals that we tested were about right where the measured ones are large, but 1 to 2 μB too high where those are about 2 μB or less. Plain r²SCAN also gives moments, small or large, to many metals that have no magnetic order."], "caution": "Some of these results are doubtful; see the notes after them.", "structure": {"cell": {"a": 3.886, "c": 7.244}, "sites": [["Cr", "1a", 0, 0, 0], ["Rh", "4i", 0, 0.5, 0.2431], ["Ir", "1d", 0.5, 0.5, 0.5], ["Ga", "1b", 0, 0, 0.5], ["Ga", "1c", 0.5, 0.5, 0]], "relaxed_in": "r²SCAN", "starting_structure": "a calculated one from the Open Quantum Materials Database"}, "values": {"magnetic_order": "antiferromagnetic", "kind_of_order_is_decided_in_this_method": false, "net_moment_μB_per_formula_unit": 0.0, "site_moments_μB": {"Cr": [2.5, -2.5], "Rh": [0.06, -0.06], "Ga2": [0.04, -0.04]}, "with_spin_orbit": {"sizes_of_spin_moments_μB": {"Cr": 2.51}}, "without_it_on_the_same_k_points": {"sizes_of_spin_moments_μB": {"Cr": 2.51}}, "list_of_orders": [{"order": "the ground state's order (spins opposed in none of the Cr–Cr pairs at 3.89 Å and all at 7.24 Å)", "energy_meV_per_magnetic_atom": -0.2}, {"order": "parallel spins", "energy_meV_per_magnetic_atom": 0}, {"order": "spins opposed in none of the Cr–Cr pairs at 3.89 Å and half at 7.24 Å", "energy_meV_per_magnetic_atom": 0.7}, {"order": "spins opposed in 1/4 of the Cr–Cr pairs at 3.89 Å and none at 7.24 Å", "energy_meV_per_magnetic_atom": 6.5}, {"order": "spins opposed in all of the Cr–Cr pairs at 3.89 Å and all at 7.24 Å", "energy_meV_per_magnetic_atom": 25}]}, "ground_state": {"method": "r²SCAN", "program": "dft", "energy_above_hull_meV_per_atom": 70}, "notes_on_the_results": {"notes": ["By their coarse meshes of k-points, the list's energies can be several meV off.", "The magnetic order is undecided, since the lowest states are too close to rank with confidence. One of them has a net moment of 1.9 μB per formula unit, and the values are for another. Spins are parallel out to 5.50 Å, and opposed in all of the Cr–Cr pairs at 7.24 Å and in none at 7.77 Å. The spins form alternating (001) layers, 7.2 Å apart.", "This is the lowest state found from nine collinear starts. The list's distances and energies, per Cr, are from rougher runs with fewer k-points, on the structure relaxed from parallel spins. With the full k-points, and relaxed only where that promised a gain, this state lies 0.8 meV per Cr below parallel spins. Relaxing this order promised next to no gain, so its structure is the one to which the parallel start relaxed. The list leaves out further states, from +14.7 up."]}}